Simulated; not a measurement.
{"step": "CHC(C)CH* → CHCC* + CH*", "face": "Mo(111)", "about": "Part of a network of reactions for the thermal atomic layer deposition of Mo on itself. The slab was cut from the crystal at rev-vdW-DF2's lattice (a = 3.149 Å), and is 9.7 Å thick, with its lowest 50% of atoms held. In rev-vdW-DF2 its surface energy is 8% above that of the lowest face that was tried, (110). In rev-vdW-DF2's tests of this slab with Cl, CO and an adatom, a finer k-mesh than the energies' moved an energy of adsorption by up to 0.03 eV (1.5%), a wider cell (where the site was the same) by 0.010 eV (0.6%), and more held layers by 0.06 eV (3.7%), where the percentages are of those energies' mean size.", "method": "Plane-wave PAW DFT in our DFT code. rev-vdW-DF2 made the structures and vibrations, from starts that learned potentials proposed, and r²SCAN+rVV10, optB88-vdW and RPBE are single points on those structures. optB88-vdW is close kin to rev-vdW-DF2, so their agreement shows little, and RPBE has no dispersion, so it binds large fragments too weakly. A star marks what is adsorbed. Each fragment is alone in its cell on a clean face, where a film that grows is crowded and rough. Energies are electronic, with no zero-point energy unless they say so. The slab is Mo84, with its lowest 42 atoms held, in a cell of 1.20 nm² by 25 Å, with a dipole correction. Its k-mesh is 2×2 shifted for structures and 3×3 shifted for energies, which are extrapolated from a Gaussian smearing of 0.2 eV. Each energy had a search for lower electronic states. rev-vdW-DF2's also tested for a magnet, and the other methods have spin only where it found one. Wavenumbers are with the slab held still, so by the reduced mass the stretch of a bond to one of its atoms is too low, by up to about half where that atom is much the lighter. Reactants and products are each at their lowest found, and apart, from runs that aren't among those timed here. Atoms count as bonded within 1.22 times the sum of their covalent radii plus 0.1 Å, and hollows of different stacking aren't told apart.", "search": "The learned potential PET-MAD began 18 scans and 40 guesses with the bonds half made, and refined the lowest, which it also tried at 24 other places. Another learned potential climbed from 32 copies of the lowest tops. DFT tried 1 of the lowest paths, and a lower one may exist. Moves between sites and conformers are taken to be faster than the step. One calculator jumped between all these structures, which is the likely cause of any warning on its trajectory's energy.", "known_errors": ["Against 15 barriers of small molecules on Ru, Rh, Ir and NiAl, derived from measurements (three are those of functionals that match molecular beams, one of them RPBE), the mean absolute error was 0.41 eV (46% of the mean size) in rev-vdW-DF2, 0.50 (55%) in r²SCAN+rVV10, 0.35 (39%) in optB88-vdW and 0.16 (18%) in RPBE. On average rev-vdW-DF2 put the 7 from the gas 0.56 eV (77%) too low, the 5 splittings on the surface 0.29 eV (31%) too low and the 3 recombinations 0.28 eV (22%) too high. In rev-vdW-DF2, 29 differences between them of over 0.2 eV (0.87 on average) were 58% off, and 86% had the right sign. So rev-vdW-DF2 missed our pass mark (0.2 eV and 25%, with differences under 50% off and 85% right in sign). RPBE met it. Trends between faces are barely tested. No measured case had a halogen, a precursor or a large ligand, or was on Mo or a silicide.", "A random 162 steps were searched again on PET-MAD alone, about three times as hard and from another seed. In rev-vdW-DF2 its top was over 0.1 eV lower (about 14% of a typical barrier) in 24, and that much higher in 11. Only 10 of the lower ones were converged saddles that lead to the products, and those were at most 0.5 eV lower.", "As a test of the program alone, VASP made r²SCAN+rVV10 single points on the same structures for 1099 steps of smaller fragments without spin. Its barriers differed from our DFT code's by a mean 0.004 eV (0.6% of their mean size), and by at most 0.03."], "outcome": "The top is a saddle that was converged on DFT's forces, with a negative curvature along its mode. DFT relaxations from its two sides gave the structures before and after it. Those could stop at 0.05 eV/Å, so either may be a shelf and no true minimum.", "top_above_the_reactants_eV": {"rev-vdW-DF2": 0.77, "r²SCAN+rVV10": 0.79, "optB88-vdW": 0.79, "RPBE": 0.78, "range": "0.02 eV, 3% of their mean size (0.02 eV without RPBE)"}, "reaction_energy_eV": {"rev-vdW-DF2": -0.22, "r²SCAN+rVV10": -0.29, "optB88-vdW": -0.2, "RPBE": -0.17, "range": "0.12 eV, 55% of their mean size (0.09 eV without RPBE)", "signs": "agree"}, "rates": {"about": "By transition-state theory, at kT/h over the highest in free energy of the top and the two sides, with no tunnelling, diffusion or count of equivalent paths. Where two fragments meet, a constant is per site, and is to be multiplied by both coverages. The adsorbate's atoms vibrate harmonically on a rigid slab, with imaginary modes and those under 50 cm⁻¹ raised to that, which understates the entropy of what is loosely bound.", "°C": [200, 300, 400], "forward": {"rev-vdW-DF2_zero_point_change_to_the_top_eV": -0.08, "rev-vdW-DF2_prefactor_over_the_top_at_300_°C_per_s": "1.5e+13", "log10_rate_constant_per_s": {"rev-vdW-DF2": [5.7, 7.1, 8.0], "r²SCAN+rVV10": [5.5, 6.9, 7.9], "optB88-vdW": [5.5, 6.9, 7.9], "RPBE": [5.6, 7.0, 8.0], "range": [0.2, 0.2, 0.1], "range_without_RPBE": [0.2, 0.2, 0.1]}}, "backward": {"rev-vdW-DF2_zero_point_change_to_the_top_eV": 0.02, "rev-vdW-DF2_prefactor_over_the_top_at_300_°C_per_s": "3.5e+12", "log10_rate_constant_per_s": {"rev-vdW-DF2": [1.8, 3.7, 5.0], "r²SCAN+rVV10": [0.8, 2.9, 4.3], "optB88-vdW": [1.9, 3.7, 5.0], "RPBE": [2.3, 4.1, 5.4], "range": [1.5, 1.2, 1.1], "range_without_RPBE": [1.1, 0.8, 0.7]}}}, "in_rev-vdW-DF2": {"apart": {"CHC(C)CH*": "C to 4 Mo; C to 2 Mo; C to 3 Mo (×2)", "CH*": "C to 4 Mo", "CHCC*": "C to 4 Mo (×2); C to 2 Mo"}, "along_the_path": {"before": {"eV_against_the_top_on_the_structures_mesh": -0.76, "parting_C2–C5_Å": 1.47, "bonded": "C to 4 Mo; C to 2 Mo; C to 3 Mo (×2)"}, "top": {"eV_against_the_top_on_the_structures_mesh": 0.0, "parting_C2–C5_Å": 2.07, "bonded": "C to 4 Mo; C to 3 Mo (×3)"}, "after": {"eV_against_the_top_on_the_structures_mesh": -0.08, "parting_C2–C5_Å": 2.48, "bonded": "C to 4 Mo (×2); C to 3 Mo (×2)"}}, "at_the_top": {"bonds_to_the_slab_Å": {"C1–Mo(s)": [2.09, 2.15, 2.22, 2.27], "C2–Mo(s)": [2.13, 2.37, 2.46], "C3–Mo(s)": [2.13, 2.38, 2.44], "C5–Mo(s)": [2.02, 2.22, 2.48]}, "own_bonds_Å": {"C1–C2": 1.4, "C2–C3": 1.44, "C3–H4": 1.09, "C5–H6": 1.1}, "bader_charge_e": -2.48, "bader_charges_e": {"C1": -0.86, "C2": -0.36, "C3": -0.58, "H4": 0.05, "C5": -0.78, "H6": 0.05}, "work_function_eV": {"clean": 4.27, "with_it": 4.12}, "d_band_centre_of_the_bonded_atoms_when_clean_eV": -0.17, "largest_move_of_a_slab_atom_Å": 0.34, "wavenumbers_cm-1": "327i 243 263 301 354 394 457 481 554 581 606 646 771 935 964 1327 2994 3032", "structure_Å": "C1 0.00 0.00 0.48; C2 1.19 -0.64 0.83; C3 1.55 -1.97 1.24; H4 1.63 -2.27 2.29; C5 2.26 1.10 1.16; H6 2.14 1.22 2.25; Mo(s) 0.98 -0.26 -1.50; Mo(s) -1.73 0.26 -0.67; Mo(s) 0.25 2.10 0.10; Mo(s) -0.59 -2.15 0.08; Mo(s) 3.23 -0.64 0.20; Mo(s) 1.87 -2.82 -0.69; Mo(s) 2.74 1.80 -0.68"}}, "run_times": ["a search for a fragment's poses with the learned potential PET-MAD (90 atoms): 328 s on 16 vCPUs (AMD EPYC).", "a search for a step's saddles with the learned potential PET-MAD (90 atoms): 604 s on 16 vCPUs (Intel Xeon).", "rev-vdW-DF2 search for a saddle and its ends in our DFT code, with the learned potential PET-MAD choosing the steps (90 atoms): 1,045 s on 16 vCPUs (Intel Xeon).", "rev-vdW-DF2 relaxation of a slab in our DFT code (84 atoms): 71 s on 16 vCPUs (Intel Xeon).", "rev-vdW-DF2 single point on a slab in our DFT code, with a search for lower electronic states, 3 runs (84 to 90 atoms): 55 to 929 s each on 16 vCPUs (AMD EPYC, Intel Xeon).", "r²SCAN+rVV10 single point on a slab in our DFT code, with a search for lower electronic states, 2 runs (84 to 90 atoms): 183 to 764 s each on 16 vCPUs (AMD EPYC, Intel Xeon).", "optB88-vdW single point on a slab in our DFT code, with a search for lower electronic states, 2 runs (84 to 90 atoms): 81 to 312 s each on 16 vCPUs (Intel Xeon).", "RPBE single point on a slab in our DFT code, with a search for lower electronic states, 2 runs (84 to 90 atoms): 83 to 168 s each on 16 vCPUs (AMD EPYC, Intel Xeon).", "searches for saddles and their ends with a learned potential, and not DFT (90 atoms): 25 s on one shared H100.", "rev-vdW-DF2 force constants of an adsorbate by finite differences in our DFT code (90 atoms): 834 s on 16 vCPUs (AMD EPYC)."]}